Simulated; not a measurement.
{"formula": "Ce3Rh2", "space_group": "R-3", "property": "altermagnetism and spin splitting", "method": {"name": "r²SCAN", "program": "dft", "known_error": "Its classing of a given order agreed with a second analysis for all 137 antiferromagnets in our tests, so it is as sure as the calculated order and structure."}, "notes": ["The remaining notes are on the crystal's structure and ground state.", "r²SCAN leaves the 4f electron of trivalent Ce at the Fermi level, which can make an insulator a metal. A partly filled 4f shell has several states in r²SCAN, and a calculation can end in one that is up to 0.1 eV per atom above the lowest.", "r²SCAN can give a metal moments that are too large, or that the real one lacks, and can choose the wrong order."], "caution": "The crystal's structure or ground state is in some doubt; see the notes after the results.", "structure": {"cell": {"a": 8.729, "c": 16.853}, "sites": [["Ce", "3a", 0, 0, 0], ["Ce", "6c", 0, 0, 0.2057], ["Ce", "18f", 0.0208, 0.259, 0.5931], ["Rh", "18f", 0.0212, 0.6182, 0.5695]], "relaxed_in": "r²SCAN", "starting_structure": "a calculated one from the Materials Project"}, "values": {"is_altermagnet": false, "largest_spin_moment_within_a_sphere_μB": 0.9}, "ground_state": {"method": "r²SCAN", "program": "dft", "energy_above_hull_meV_per_atom": 15, "magnetic_order": "antiferromagnetic", "kind_of_order_is_decided_in_this_method": false}, "notes_on_the_results": {"notes": ["In the calculated order, spins are opposed in all of the Ce1–Ce2 pairs at 3.47 Å and in none of the Ce2–Ce3 pairs at 3.58 Å. An element's sites are numbered as they come in the structure. The real crystal's pattern can be another.", "It isn't an altermagnet, since a translation takes one spin's atoms to the other's, which makes the two spins' bands the same at every k-point. None of the orders that were searched is one.", "The remaining notes are on the crystal's structure and ground state.", "The magnetic order is undecided, since the lowest states are too close to rank with confidence."]}}